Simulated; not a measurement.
{"formula": "ReCoB", "space_group": "Pnma", "property": "optical response and colour of a metal", "method": {"name": "r²SCAN", "program": "dft", "known_error": "In our tests on 21 metals, its reflectance near 633 nm missed the measured one by 4 percentage points in the median, but by 19 to 28 in copper, TiN and AuAl₂, and in an earlier test by 38 in VN."}, "notes": ["The spectrum is that of independent particles, without local fields or spin–orbit coupling. The free electrons' damping isn't calculated, but taken as 0.1 eV. The transitions between bands are smeared by 0.1 eV, and their lifetimes, which would smooth peaks and dips, are left out.", "A reflectance is a flat surface's at normal incidence, and the colour is that of its mirror reflection in daylight. They and ε are means over polarisations. The film is free-standing and has that mean ε, and the sunlight is AM1.5G. The sphere is far smaller than the wavelength, and a value for a range is a mean over photon energy.", "The lowest plasmon is taken as the first energy at which ε₁ rises through zero with an ε₂ under 2, or under 5 if that zero is sharp.", "The remaining notes are on the crystal's structure and ground state.", "r²SCAN puts the magnetic metals Cr, Fe and Co too low in energy beside many of their compounds, so one that has been made can seem unstable, most of all where that element is among its competing phases."], "structure": {"cell": {"a": 5.599, "b": 3.243, "c": 6.465}, "sites": [["Re", "4c", 0.0287, 0.25, 0.1714], ["Co", "4c", 0.1453, 0.25, 0.5552], ["B", "4c", 0.2698, 0.25, 0.8751]], "relaxed_in": "r²SCAN", "starting_structure": "a measured one from the Crystallography Open Database"}, "values": {"unscreened_plasma_energy_of_free_electrons_eV": 2.98, "least_unscreened_plasma_energy_over_polarisations_eV": 2.19, "polarisation_of_plasmon_and_onset": "along b", "lowest_plasmon_eV": null, "interband_onset_eV": null, "reflectance_percent": {"450 nm": 54, "550 nm": 62, "633 nm": 65, "650 nm": 65}, "permittivity_at_633_nm": {"ε1": -3.0, "ε2": 38}, "interband_ε2": {"0.5 eV": 81, "0.75 eV": 42, "1 eV": 47, "1.25 eV": 46, "1.5 eV": 51, "2 eV": 37, "3 eV": 21, "5 eV": 12}, "plasmonic_quality_−ε1/ε2_at_633_nm": 0.08, "colour_CIELAB": {"L*": 83, "a*": 0, "b*": 7, "C*": 7}, "sunlight_absorbed_by_an_opaque_piece_percent": 38, "daylight_through_a_10_nm_film_percent": 14, "width_of_hyperbolic_range_eV": 0.0, "absorption_of_a_small_sphere_in_water_um2_per_um3": {"400 to 700 nm": 10, "700 to 1350 nm": 2.7}, "mean_interband_ε2_from_800_to_2500_nm": 50}, "ground_state": {"method": "r²SCAN", "program": "dft", "energy_above_hull_meV_per_atom": 27, "magnetic_order": "none"}, "notes_on_the_results": {"notes": ["The free electrons' plasma energy is 2.98 eV (2.2 along a, 3.9 along b and 2.6 along c). The plasmon is given for light polarised along b, where the crystal conducts best. That polarisation's ε₁ first rises through zero at 0.81 eV, but with an ε₂ of 30 that is too damped to count as a plasmon. That polarisation has no plasmon up to 24 eV.", "For light polarised along b, the ε₂ of the transitions between bands is already over 1 at 0.3 eV, the lowest energy that is looked at, so no onset is given.", "At 633 nm, by axis, ε is 5.4 + 41i along a, −3.6 + 29i along b and −11 + 44i along c. Depending on the polarisation, it reflects 63% along a, 62% along b and 69% along c, a contrast of 8 points by the unrounded values.", "The absorption of a small sphere of it in water has no strong, clear peak between 0.5 and 5 eV, but rises to 39 μm² per μm³ by 5 eV. The sphere's plasmon needs ε₁ near −3.5 and a small ε₂.", "From 2.53 eV to 5.42 eV, ε₁ is negative for one polarisation and positive for another, and that is the widest of several such stretches. But to count as hyperbolic it has to be larger in size than ε₂ in both, and no such range is 0.05 eV wide. Within that stretch it comes nearest at 2.90 eV, where ε is 1.2 + 20i along a, 5.4 + 19i along b and −6.3 + 23i along c."]}, "run_times": {"this_property": ["r²SCAN single point with independent-particle optics (12 atoms, 500 k-points, 81 empty bands): 19 min on 4 vCPUs (AMD EPYC)."]}}